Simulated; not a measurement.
{"formula": "Cs3Eu4Cl12", "space_group": "Im-3", "property": "electric field gradients and quadrupole couplings", "method": {"name": "r²SCAN+rVV10", "program": "dft", "known_error": "In our tests on 74 crystals, none a known magnet or with a U, 83 quadrupole couplings lay typically 10% from the measured ones, but small ones can be far off, and in four salts with nearly degenerate d orbitals Fe's Mössbauer splittings were mostly 1.6 to 3 times too large."}, "notes": ["The gradients are for atoms at rest. Vzz is the tensor's principal value of largest size. A coupling is the size of eQVzz/h, for the isotope's tabulated quadrupole moment Q (Stone, IAEA, INDC(NDS)-0833, 2021).", "Spin–orbit coupling is left out, which can move the gradients at and beside Eu. In our tests it moved some heavy elements' by next to nothing, and Bi's in Bi₂Se₃ by over half.", "We haven't compared a gradient at Eu with measurement, so the known error doesn't cover it.", "The gradients are those of the magnetic state, whose order, uneven filling of the orbitals or slight distortion can give a site a gradient or an asymmetry that the structure's symmetry forbids. Where it makes a site's atoms differ, the largest is given. An NQR line leaves out the hyperfine field of that order, which would split it.", "The remaining notes are on the crystal's structure and ground state.", "r²SCAN puts Eu's filled 4f levels too high, which narrows the gap of a compound of divalent Eu or closes it, and its volume can be 5% too small.", "Going by its formulas, the lowest mixture of competing phases holds more trivalent Eu than the crystal does. r²SCAN binds that ion too weakly, and so puts the crystal too low against that mixture, by up to about 30 meV per atom.", "Without a U, r²SCAN+rVV10 can turn an insulating oxide or halide with moments into a metal."], "caution": "Some of these results are doubtful; see the notes after them.", "structure": {"cell": {"a": 11.059}, "sites": [["Cs", "6b", 0, 0.5, 0.5], ["Eu", "8c", 0.25, 0.25, 0.25], ["Cl", "24g", 0, 0.2378, 0.2804]], "relaxed_in": "r²SCAN+rVV10", "starting_structure": "a guess, made by putting other elements into another crystal's structure, and relaxing or resizing it with learned potentials"}, "values": {"sites": {"Cs": {"Vzz_1e21_V_per_m2": -3.99, "asymmetry": 0.64, "isotope": "133Cs", "quadrupole_coupling_size_MHz": 0.331, "highest_NQR_line_MHz": 0.068}, "Eu": {"Vzz_1e21_V_per_m2": 4.23, "asymmetry": 0.0, "isotope": "151Eu", "quadrupole_coupling_size_MHz": 92.3, "highest_NQR_line_MHz": 27.7}, "Cl": {"Vzz_1e21_V_per_m2": 3.36, "asymmetry": 0.2, "Vzz_axis": "along ⟨100⟩ (towards a neighbouring Eu)", "isotope": "35Cl", "quadrupole_coupling_size_MHz": 6.63, "highest_NQR_line_MHz": 3.34}}}, "ground_state": {"method": "r²SCAN+rVV10", "program": "dft", "energy_above_hull_meV_per_atom": 9, "magnetic_order": "ferromagnetic", "kind_of_order_is_decided_in_this_method": false}, "notes_on_the_results": {"notes": ["By Löwdin's projections, Cl's p orbital along the axis of Vzz holds 1.78 electrons, and the two across it 1.85 each on average. These counts move charge from anions to cations, so they compare only between sites with like neighbours, and to about 0.03 electron. In our tests an imbalance of under 0.2 electron followed the gradient poorly.", "At Cs and Eu, a coarser mesh of k-points may change the gradient by up to a quarter, or by 0.04 × 10²¹ V/m² where it is small.", "The remaining notes are on the crystal's structure and ground state.", "The magnetic order is undecided, since the lowest states are too close to rank with confidence.", "r²SCAN+rVV10 can choose the wrong magnetic order in a metal."]}, "run_times": {"this_property": ["r²SCAN+rVV10 single point with electric field gradients, 2 runs (19 atoms, spin-polarised): 2.0 min (6×6×6 k-mesh) and 2.5 min (256 k-points) on 16 vCPUs (Intel Xeon).", "r²SCAN+rVV10 single point (19 atoms, 6×6×6 k-mesh, spin-polarised): 2.2 min on 16 vCPUs (Intel Xeon).", "Together these used 1.8 vCPU-hours."]}}